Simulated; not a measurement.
{"formula": "OsOBrCl", "space_group": "Imm2", "property": "magnetic ground state among collinear orders", "method": {"name": "r²SCAN+rVV10", "program": "dft", "known_error": "On insulators without a U in our tests, it told rightly whether a magnet has a net moment or is an antiferromagnet in 124 of 135, missed measured ordered moments by 0.4 μB on average, and gave an order to 9 of 22 that really have none. Its competing phases and elements may have used any of our builds. Put on one zero, their energies agreed within 0.13 meV per atom in nine of ten, but about one magnetic run in fifty ended in another state."}, "notes": ["The moments are spins alone, and a site's is that within a sphere whose radius is about 0.4 of its atom's shortest bond. That holds only a third to three quarters of a 4d or 5d ion's spin.", "The values with spin–orbit coupling rest on a further run, with no atom moved and the spins started along c. All the others leave it out.", "Without a U, the gap in r²SCAN+rVV10 of a compound with moments on an open d shell can be several times too narrow.", "The magnetic orders were compared without spin–orbit coupling, which is strong on Os, and can change which is lowest."], "caution": "Some of these results are doubtful; see the notes after them.", "structure": {"cell": {"a": 3.679, "b": 3.699, "c": 11.446}, "sites": [["Os", "2a", 0, 0, 0], ["O", "2b", 0, 0.5, 0.0011], ["Br", "2b", 0, 0.5, 0.3513], ["Cl", "2b", 0, 0.5, 0.6374]], "relaxed_in": "r²SCAN+rVV10", "starting_structure": "a calculated one from the Open Quantum Materials Database"}, "values": {"magnetic_order": "antiferromagnetic", "kind_of_order_is_decided_in_this_method": true, "net_moment_μB_per_formula_unit": 0.0, "site_moments_μB": {"Os": [0.39, -0.39]}, "with_spin_orbit": {"sizes_of_spin_moments_μB": {"Os": 0.37}}, "without_it_on_the_same_k_points": {"sizes_of_spin_moments_μB": {"Os": 0.38}}, "list_of_orders": [{"order": "no moments", "energy_meV_per_magnetic_atom": 0}, {"order": "spins opposed in half of the Os–Os pairs at 3.68 Å", "energy_meV_per_magnetic_atom": 3.1}, {"order": "the ground state's order (spins opposed in all of the Os–Os pairs at 3.68 Å)", "energy_meV_per_magnetic_atom": 15.3}]}, "ground_state": {"method": "r²SCAN+rVV10", "program": "dft", "energy_above_hull_meV_per_atom": 2}, "notes_on_the_results": {"notes": ["By their coarse meshes of k-points, the list's energies can be several meV off.", "Spins are opposed in all of the Os–Os pairs at 3.68 Å and in all at 3.70 Å. The spins form alternating (110) layers, 2.6 Å apart. The pairs that O bridges at over 140° are Os–O–Os at 3.70 Å (179°), all opposed.", "This is the lowest state found from eight collinear starts. The list's distances and energies, per Os, are from rougher runs with fewer k-points, on the structure relaxed from parallel spins. With the two compared states relaxed and with the full k-points, this state lies 39 meV per Os below the state without moments. In the list, the state at 0 is a metal.", "By the formula's charges, its Os has four 5d electrons, and in an octahedron spin–orbit coupling usually leaves such an ion with no moment (J = 0). So the real crystal may well have no moments on Os, and no order of them. In our tests K₂OsBr₆ and Ba₂YIrO₆ kept their moments even with the coupling, though both are really non-magnetic (Warzanowski et al., doi:10.1103/PhysRevB.108.125120, 2023; and Hammerath et al., arXiv:1707.06027, 2017)."]}}